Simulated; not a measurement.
{"formula": "HfNbO4", "space_group": "I4_1md", "property": "surface energy and band edges", "of": {"face": "(1 0 0)", "termination": "O, with HfNbO2 at 1.36 Å beneath it as cut"}, "method": {"name": "r²SCAN on a slab, with HSE06 for the band edges that are marked so", "program": "dft", "known_error": "Magnets with a gap are untested, and on ten faces of other crystals ionisation energies were on average 0.8 eV too low in r²SCAN and 0.4 eV off in HSE06, and up to 1.7 and 1.1 too low."}, "notes": ["The slab was started in the crystal's magnetic order, and no other was tried at the face.", "The band edges are the crystal's own, and leave out the face's states in the gap.", "The moments are sizes, for each element's outermost atoms, however deep those lie. Each is within a sphere whose radius is about 0.4 of its atom's shortest bond, so a change in that bond at the face changes the value by that alone.", "The cut breaks 4.6 Hf–O (2.07 Å) and 4.6 Nb–O (2.00 Å) bonds per nm², for the two new faces together.", "The slab's atoms weren't shaken in DFT, so any distortion that orders the orbitals at the face may have been missed. In our tests with a U on six faces whose ions have a choice of orbitals, shaking lowered two surface energies, by 12 and 23%.", "The slab is bare and stoichiometric. A learned potential (PET-OMat) chose its cut and starting positions, from which r²SCAN relaxed it, with its middle held. A reconstruction may have been missed.", "The values leave out spin–orbit coupling.", "The remaining notes are on the crystal's structure and ground state.", "r²SCAN can choose the wrong magnetic order, or give one to a crystal that really has none."], "caution": "Some of these results are doubtful; see the notes after them.", "structure": {"cell": {"a": 6.786, "c": 6.414}, "sites": [["Hf", "4a", 0, 0, 0], ["Nb", "4a", 0, 0, 0.5034], ["O", "8b", 0, 0.2944, 0.4991], ["O", "8b", 0, 0.3047, 0.0039]], "relaxed_in": "r²SCAN", "starting_structure": "a calculated one from the Alexandria database", "slab": {"atoms": 120, "thickness_A": 17.0, "surface_cell": {"a": 9.34, "b": 9.33, "gamma": 93.2}}}, "values": {"surface_energy_J_per_m2": 0.91, "ionisation_energy_eV": 4.14, "electron_affinity_eV": 3.84, "ionisation_energy_hse06_eV": 5.06, "electron_affinity_hse06_eV": 3.54, "gap_at_face_eV": 0.17, "filled_surface_states_above_valence_top_eV": 0.12, "tensile_surface_stress_averaged_over_directions_N_per_m": 1.5, "outer_atoms_move_out_from_slab_middle_A": {"O": {"least": -0.14, "greatest": -0.01}}, "moment_within_spheres_of_topmost_atoms_μB": {"Nb": {"least": 0.06, "greatest": 0.65}}, "their_moment_within_spheres_in_the_crystal_μB": {"Nb": 0.46}}, "ground_state": {"method": "r²SCAN", "program": "dft", "energy_above_hull_meV_per_atom": 87, "magnetic_order": "antiferromagnetic"}, "notes_on_the_results": {"notes": ["Those differ slightly, which adds to the error of any difference between the runs, and can by itself fail a check.", "The remaining notes are on the crystal's structure and ground state.", "Against the structure on which the magnetic orders were first compared, the lowest one's relaxation strains the crystal by up to 1.0% and shifts atoms by up to 0.07 Å.", "Without a U, the gap in r²SCAN of a compound with moments on an open d shell can be several times too narrow."]}, "run_times": {"this_property": ["The learned potential PET-OMat, first guess at the structure, which DFT may not use (24 atoms): 9 s on 4 vCPUs (Intel Xeon).", "The learned potential PET-OMat, screening and relaxations of candidate slabs, 5 runs: from 9 s (at most 96 atoms) to 4.4 min (at most 190 atoms, 3 faces) on 16 vCPUs, summing to 12 min.", "r²SCAN relaxation in a fixed cell (72 atoms, 9 k-points, spin-polarised, cell with vacuum, 10 steps): 11 s on one H100 GPU.", "r²SCAN relaxation in a fixed cell, 6 runs (spin-polarised, cell with vacuum): from 4.0 min (120 atoms, 4 k-points, 8 steps) to 23 min (192 atoms, 4 k-points, 7 steps) on 16 vCPUs, summing to 61 min.", "r²SCAN single point, 9 runs (spin-polarised): from 52 s (72 atoms, 4 k-points, cell with vacuum) to 18 min (192 atoms, 9 k-points, cell with vacuum) on 16 vCPUs, summing to 56 min.", "r²SCAN single point, 2 runs (24 atoms, 120 k-points, spin-polarised): 3.3 to 4.0 min each on 4 vCPUs (Intel Xeon 6975P-C).", "r²SCAN single point with band energies, 4 runs (spin-polarised): from 26 s (24 atoms, 75 k-points, bands at 1 k-point) to 34 min (192 atoms, 9 k-points, bands at 14 k-points, cell with vacuum) on 16 vCPUs (Intel Xeon), summing to 59 min.", "r²SCAN single point with band energies (24 atoms, 30 k-points, bands at 1 k-point, spin-polarised): 51 s on 4 vCPUs (Intel Xeon).", "HSE06 single point with band energies (24 atoms, 30 k-points, bands at 6 k-points, spin-polarised): 2.3 min on 16 vCPUs (AMD EPYC).", "HSE06 single point, 2 runs (72 atoms, spin-polarised, cell with vacuum): 9.7 min (4 k-points) and 20 min (6 k-points) on 16 vCPUs (Intel Xeon).", "r²SCAN single point (192 atoms, 9 k-points, spin-polarised, cell with vacuum): 2.1 h on 32 vCPUs (Intel Xeon).", "Together these used 125 vCPU-hours and 11 s of an H100.", "These runs were for 3 cuts of its faces together."]}}